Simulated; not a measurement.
{"fragment": "CH3O", "formula": "CH3O", "face": "Ru(0001)", "about": "Part of a network of reactions for the thermal atomic layer deposition of Ru on itself. The slab was cut from the crystal at rev-vdW-DF2's lattice (a = 2.711, c = 4.276 Å), and is 6.4 Å thick, with its lowest 50% of atoms held. In rev-vdW-DF2's tests of this slab with Cl, CO and an adatom, a finer k-mesh than the energies' moved an energy of adsorption by up to 0.01 eV (0.5%), a wider cell (where the site was the same) by 0.01 eV (0.6%), and more held layers by 0.07 eV (3.3%), where the percentages are of those energies' mean size.", "method": "Plane-wave PAW DFT. rev-vdW-DF2 made the structures and vibrations, from starts that learned potentials proposed, and r²SCAN+rVV10, optB88-vdW and RPBE are single points on those structures. optB88-vdW is close kin to rev-vdW-DF2, so their agreement shows little, and RPBE has no dispersion, so it binds large fragments too weakly. A star marks what is adsorbed. Each fragment is alone in its cell on a clean face, where a film that grows is crowded and rough. Energies are electronic, with no zero-point energy unless they say so. The slab is Ru64, with its lowest 32 atoms held, in a cell of 1.02 nm² by 22.5 Å, with a dipole correction. Its k-mesh is 2×2 shifted for structures and 3×3 shifted for energies, which are extrapolated from a Gaussian smearing of 0.2 eV. Each energy had a search for lower electronic states. rev-vdW-DF2's also tested for a magnet, and the other methods have spin only where it found one. Free molecules and solids were relaxed in rev-vdW-DF2 too, in cells and meshes of their own, and each method has one cutoff for them and the slab. Atoms count as bonded within 1.22 times the sum of their covalent radii plus 0.1 Å, and hollows of different stacking aren't told apart. Wavenumbers are with the slab held still, so by the reduced mass the stretch of a bond to one of its atoms is too low, by up to about half where that atom is much the lighter.", "search": "The learned potential PET-MAD relaxed 40 starts, which were made by docking it at random sites. It then tried 16 changes to the lowest. Another learned potential relaxed 96 more starts. DFT relaxed 4 of the proposed structures.", "known_errors": ["Against 9 binding energies of H, O and small molecules on Ru, Rh and Ir, derived from measurements, the mean absolute error was 0.33 eV (29% of the mean size) in rev-vdW-DF2, 0.49 (43%) in r²SCAN+rVV10, 0.33 (29%) in optB88-vdW and 0.29 (25%) in RPBE. In rev-vdW-DF2, all of them were too strong. RPBE's error is mostly that of NH₃ and two alkanes, which it binds too weakly or not at all. In rev-vdW-DF2, 7 differences between them of over 0.2 eV (0.61 on average) were 25% off, and 100% had the right sign. So rev-vdW-DF2 missed our pass mark (0.2 eV and 25%, with differences under 50% off and 85% right in sign). Trends between faces are barely tested. No measured case had a halogen, a precursor or a large ligand, or was on Mo or a compound.", "A random 75 early fragments were searched again, about three times as hard and from another seed. In rev-vdW-DF2 that found a state over 0.1 eV lower (3% of a mean formation energy) in 6 of them, by at most 0.8 eV. The larger ones among them had had about 50 to 65 starts on PET-MAD, where later ones have 112."], "first_starts_that_became_something_else_on_PET-MAD": {"HCO* + 2 H*": 1}, "formation_energy_eV": {"reaction": "CH4(g) + H2O(g) → CH3O* + 1.5 H2(g)", "rev-vdW-DF2": 0.34, "r²SCAN+rVV10": 0.32, "optB88-vdW": 0.28, "RPBE": 1.18, "range": "0.90 eV, 170% of their mean size (0.06 eV without RPBE)", "signs": "agree"}, "in_rev-vdW-DF2": {"bonded": "O to 3 Ru", "bonds_to_the_slab_Å": {"O5–Ru(s)": [2.15, 2.15, 2.15]}, "own_bonds_Å": {"C1–H2": 1.1, "C1–H3": 1.1, "C1–H4": 1.1, "C1–O5": 1.44}, "bader_charge_e": -0.46, "bader_charges_e": {"C1": 0.46, "H2": 0.03, "H3": 0.03, "H4": 0.03, "O5": -1.03}, "work_function_eV": {"clean": 5.3, "with_it": 4.7}, "d_band_centre_of_the_bonded_atoms_when_clean_eV": -1.46, "largest_move_of_a_slab_atom_Å": 0.05, "wavenumbers_cm-1": "89 98 147 296 311 311 967 1122 1123 1402 1426 1426 2933 3016 3017", "structure_Å": "C1 0.00 0.00 2.94; H2 0.91 0.51 3.28; H3 -0.01 -1.04 3.29; H4 -0.89 0.53 3.29; O5 -0.01 0.00 1.50; Ru(s) -0.01 1.58 0.03; Ru(s) 1.35 -0.78 0.03; Ru(s) -1.38 -0.78 0.03"}, "run_times": ["a search for a fragment's poses with the learned potential PET-MAD (69 atoms): 95 s on 16 vCPUs (AMD EPYC).", "relaxations with a learned potential, and not DFT (69 atoms): 15 s on one shared H100.", "rev-vdW-DF2 relaxation of a slab, 5 runs (64 to 69 atoms): 29 to 154 s each on 16 vCPUs (AMD EPYC).", "rev-vdW-DF2 single point on a slab, with a search for lower electronic states, 3 runs (64 to 69 atoms): 16 to 310 s each on 16 vCPUs (AMD EPYC).", "r²SCAN+rVV10 single point on a slab, with a search for lower electronic states, 2 runs (64 to 69 atoms): 112 to 130 s each on 16 vCPUs (AMD EPYC).", "optB88-vdW single point on a slab, with a search for lower electronic states, 2 runs (64 to 69 atoms): 32 to 37 s each on 16 vCPUs (AMD EPYC).", "RPBE single point on a slab, with a search for lower electronic states, 2 runs (64 to 69 atoms): 24 to 32 s each on 16 vCPUs (AMD EPYC).", "rev-vdW-DF2 force constants of an adsorbate by finite differences in the DFT code (69 atoms): 320 s on 16 vCPUs (AMD EPYC)."]}